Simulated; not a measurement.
{"material": "amorphous SiO₂/largely crystalline HfO₂ with an oxide layer of 75% Ho and 25% Nb", "family": "dipole layers between amorphous silica and largely crystalline hafnia", "design": {"dopant": "Nb", "codopant": "Ho", "share": 75}, "added_cations_1e14_per_cm2": {"Ho": 5.44, "Nb": 1.81}, "method": "Learned potentials made this structure. NEP89 quenched the two films, and PET-MAD relaxed them, and then, with every mass set to 25 u, melted the middle of the stack at 5000 K, held it at 3200 K for 4.5 ps, cooled it to 1400 K in 9 ps and then to 100 K, and relaxed it. r²SCAN in our DFT code at 500 eV (PAW, Γ point, dipole correction) then relaxed it for up to 12 steps, towards 0.12 eV/Å. Atoms tagged 0 stayed where the potentials put them, and those tagged 2 moved as one body. The undoped stacks' and crystalline oxides' values were calculated beforehand in our DFT code, with the same PAW files. A threshold shift is the vacuum step of a blank, which is the same stack with a layer of HfO₂, less this stack's. The learned potential is poor for open 4f shells, so it melted Y in place of Ho, and only the DFT relaxation tells the two apart. There Ho is trivalent, with its 4f electrons held in the core, so their levels are left out of the gap.", "check_against_measurements": "This method missed its check: for six elements, differences between mean shifts were 0.32 V off, where 0.25 was allowed and predicting no change gives 0.44. That supports a large change's direction, and not its size. The other quantities are unchecked. No measured shift was compared for Ho. No measured shift was compared for Nb.", "limits": "There is no silicon channel, gate metal or fixed charge, and the layer was put at the interface by hand. The potentials have no explicit long-range electrostatics. PET-MAD's energies favour large dipoles more than r²SCAN's do, so it probably exaggerates differences between layers. The slab's free faces can set its gap. The melt's height is fixed by an assumed volume for each oxide, which the added thickness mostly repeats.", "note": "This is one small glass. Its step scatters from glass to glass by 0.6 to 1.2 V, depending on the layer, so only the mean of many is a prediction. A state's shares are as our DFT code divides it among the atoms, and another division would give other shares.", "caution": "Some of these results are doubtful; see the notes after them.", "zero_of_the_shifts": "The blank only adds HfO₂ to HfO₂, which should shift nothing, yet its vacuum step lies 0.26 ± 0.05 V from that of the stack with no layer, for an unknown cause. So the zero of these shifts is unsure by about that much, and those from the blank were mostly more negative than the measured ones.", "threshold_shift_of_all_cells_V": {"mean": -0.393, "standard_error": 0.077, "cells": 127, "mean_from_the_stack_with_no_layer": -0.137}, "r2SCAN": {"vacuum_step_hafnia_less_silica_eV": -0.642, "slab_gap_eV": 3.201, "highest_filled_state_shares": {"O": 0.95, "Si": 0.0, "Hf": 0.04, "Ho": 0.0, "Nb": 0.0}, "lowest_empty_state_shares": {"O": 0.31, "Si": 0.03, "Hf": 0.01, "Ho": 0.01, "Nb": 0.65}, "threshold_shift_V": -1.054, "largest_force_left_eV_per_angstrom": 0.31, "dopants": {"Ho": {"effective_coordination_number": 4.97, "oxygen_bond_angstrom": 2.227, "share_of_its_oxygens_on_Si": 0.42, "share_of_its_oxygens_on_Hf": 0.58}, "Nb": {"effective_coordination_number": 4.66, "oxygen_bond_angstrom": 1.939, "share_of_its_oxygens_on_Si": 0.55, "share_of_its_oxygens_on_Hf": 0.36}}, "Si_O_Si_bridges": 40, "oxygens_on_one_Si": 16, "O_O_bonds": 0}, "structure_from_the_learned_potentials": {"cell_angstrom": [10.5, 10.5, 29.0], "elements": "O O O O O Si Si O O O O O O O Si O O Si O O O Si Si Si Si O O Si O O O Si O Si O O O O O O O Si O O O Si O Si O O Si Si O O Si O Si O O Si Si O O O Si O Si O O Si O Si O O O O Hf Hf O Hf Hf O O O O O O O O Hf O O Hf Hf O Hf O Hf Hf O O O Hf O Hf Hf O Hf O Hf O O O O Hf O Hf Hf O Hf O Hf O Hf O O O O O O O O O O O O O O O Hf Hf Hf O O Ho O O Ho Ho Ho O O O O O O Nb O O O O Ho O Nb O Ho", "tags": "0001000011000001111000010111010011111001001001101011111011010011100111102112122122111112222121222111112112221121221212221112111222121122212121121111111111111111111111", "positions_angstrom": [[8.595, 2.858, 5.198], [7.49, 2.323, 7.508], [4.572, 2.184, 7.793], [4.645, 8.883, 12.411], [8.938, 7.068, 8.45], [7.246, 3.088, 6.099], [4.482, 1.883, 6.204], [7.182, 4.684, 6.382], [2.626, 1.623, 12.624], [4.83, 0.056, 9.412], [0.291, 10.341, 7.863], [3.583, 8.041, 5.746], [9.866, 8.601, 6.156], [5.073, 6.066, 6.31], [10.054, 2.414, 5.8], [2.949, 3.226, 14.933], [3.592, 6.592, 12.016], [4.693, 1.683, 9.323], [3.249, 1.996, 10.072], [5.875, 2.416, 5.519], [7.478, 7.368, 6.348], [3.532, 6.531, 6.35], [8.811, 2.454, 8.43], [4.74, 7.626, 11.393], [6.568, 6.095, 6.885], [8.368, 3.438, 9.652], [2.521, 10.074, 10.623], [2.293, 1.187, 11.105], [2.935, 6.519, 7.871], [3.19, 4.94, 10.115], [10.207, 0.818, 5.462], [3.209, 9.513, 6.334], [4.538, 4.282, 12.677], [0.491, 5.985, 14.857], [8.782, 0.718, 12.259], [0.672, 1.333, 11.049], [8.961, 1.118, 9.285], [2.65, 5.409, 5.537], [6.499, 6.269, 8.506], [5.986, 2.214, 10.056], [4.184, 0.282, 5.958], [2.167, 3.931, 6.078], [0.702, 5.63, 9.101], [8.343, 9.506, 7.975], [10.048, 2.59, 7.41], [6.968, 6.039, 10.057], [1.023, 9.461, 15.492], [9.527, 10.202, 8.872], [6.288, 4.677, 10.533], [0.786, 3.398, 5.374], [3.382, 4.915, 11.781], [10.093, 0.204, 11.601], [0.224, 7.276, 10.856], [3.934, 8.08, 10.053], [9.917, 6.476, 9.704], [2.064, 4.099, 7.712], [3.603, 9.533, 9.452], [9.946, 9.645, 10.343], [1.741, 9.798, 5.738], [7.061, 3.261, 10.694], [8.673, 8.107, 7.18], [3.147, 9.31, 7.936], [8.549, 5.957, 10.471], [5.579, 0.364, 14.094], [5.279, 9.25, 13.899], [3.262, 2.797, 5.673], [2.335, 5.307, 8.783], [6.21, 7.164, 10.999], [4.009, 9.095, 14.96], [0.115, 10.368, 14.514], [6.538, 8.319, 14.137], [0.245, 10.005, 6.272], [4.064, 2.714, 23.735], [7.89, 2.756, 19.979], [2.713, 9.755, 19.481], [1.622, 2.713, 23.796], [6.474, 2.658, 18.546], [2.771, 4.463, 23.37], [9.272, 7.962, 21.781], [9.162, 8.038, 19.626], [0.183, 6.212, 22.271], [9.312, 9.718, 23.732], [10.487, 7.889, 18.105], [5.145, 6.184, 20.104], [1.965, 4.335, 12.368], [7.829, 8.196, 17.951], [7.741, 4.196, 17.93], [9.312, 2.717, 23.734], [6.87, 2.715, 23.788], [2.77, 0.963, 23.369], [6.551, 0.965, 21.97], [7.911, 6.215, 19.663], [8.017, 4.464, 23.363], [3.781, 4.491, 19.612], [1.622, 9.711, 23.794], [0.185, 2.714, 22.265], [9.274, 0.971, 21.778], [9.06, 4.453, 19.644], [9.169, 0.947, 19.631], [5.192, 9.703, 20.161], [0.339, 4.382, 14.554], [1.447, 6.966, 13.94], [2.771, 7.962, 23.371], [4.167, 6.082, 15.394], [1.208, 6.226, 18.357], [5.433, 6.215, 22.261], [6.547, 4.465, 21.972], [8.018, 7.964, 23.363], [0.506, 1.492, 14.421], [3.804, 0.906, 19.747], [4.024, 0.965, 21.784], [5.249, 4.471, 18.188], [6.871, 6.215, 23.787], [4.064, 9.717, 23.741], [6.536, 9.727, 18.551], [4.022, 7.969, 21.784], [3.815, 7.973, 19.619], [8.02, 0.965, 23.361], [1.299, 0.964, 21.98], [0.186, 9.712, 22.265], [2.632, 6.337, 19.858], [6.411, 6.227, 18.34], [6.2, 9.872, 16.492], [5.433, 2.714, 22.262], [5.299, 7.94, 18.252], [5.181, 2.709, 20.135], [10.427, 2.824, 20.024], [1.297, 4.465, 21.984], [1.624, 6.212, 23.802], [4.067, 6.215, 23.738], [10.193, 4.649, 17.826], [6.872, 9.716, 23.789], [7.667, 1.001, 18.187], [10.433, 6.14, 20.077], [9.269, 4.471, 21.779], [4.02, 4.469, 21.781], [9.312, 6.214, 23.743], [7.092, 6.148, 16.344], [1.299, 7.959, 21.982], [8.527, 4.807, 16.138], [5.433, 9.716, 22.266], [2.907, 7.456, 15.654], [0.414, 9.85, 12.855], [6.549, 7.966, 21.972], [1.224, 9.709, 17.783], [10.48, 0.984, 18.044], [3.019, 0.578, 16.848], [1.132, 2.835, 18.119], [1.637, 8.081, 12.037], [5.095, 4.25, 14.778], [7.961, 9.718, 19.978], [5.387, 2.296, 15.992], [1.322, 6.196, 16.234], [9.45, 6.468, 15.146], [9.035, 10.215, 14.875], [10.432, 9.714, 20.1], [4.739, 0.573, 16.13], [7.572, 3.586, 15.001], [7.301, 2.915, 12.219], [2.679, 7.782, 17.661], [2.708, 2.534, 19.575], [7.6, 1.557, 13.804], [5.149, 0.943, 18.216], [1.672, 2.962, 13.76], [2.426, 4.588, 18.108], [7.964, 8.316, 15.692]]}, "structure_after_r2SCAN": {"cell_angstrom": [10.5, 10.5, 29.0], "elements": "O O O O O Si Si O O O O O O O Si O O Si O O O Si Si Si Si O O Si O O O Si O Si O O O O O O O Si O O O Si O Si O O Si Si O O Si O Si O O Si Si O O O Si O Si O O Si O Si O O O O Hf Hf O Hf Hf O O O O O O O O Hf O O Hf Hf O Hf O Hf Hf O O O Hf O Hf Hf O Hf O Hf O O O O Hf O Hf Hf O Hf O Hf O Hf O O O O O O O O O O O O O O O Hf Hf Hf O O Ho O O Ho Ho Ho O O O O O O Nb O O O O Ho O Nb O Ho", "tags": "0001000011000001111000010111010011111001001001101011111011010011100111102112122122111112222121222111112112221121221212221112111222121122212121121111111111111111111111", "positions_angstrom": [[8.595, 2.858, 5.198], [7.49, 2.323, 7.508], [4.572, 2.184, 7.793], [4.545, 8.962, 12.206], [8.938, 7.068, 8.45], [7.246, 3.088, 6.099], [4.482, 1.883, 6.204], [7.182, 4.684, 6.382], [2.73, 1.644, 12.604], [4.937, 0.073, 9.353], [0.291, 10.341, 7.863], [3.583, 8.041, 5.746], [9.866, 8.601, 6.156], [5.073, 6.066, 6.31], [10.054, 2.414, 5.8], [2.726, 3.195, 15.079], [3.63, 6.617, 11.892], [4.814, 1.708, 9.315], [3.417, 2.081, 10.093], [5.875, 2.416, 5.519], [7.478, 7.368, 6.348], [3.532, 6.531, 6.35], [8.811, 2.454, 8.43], [4.745, 7.642, 11.288], [6.568, 6.095, 6.885], [8.432, 3.475, 9.628], [2.598, 10.19, 10.515], [2.411, 1.282, 11.067], [2.935, 6.519, 7.871], [3.246, 4.944, 10.07], [10.207, 0.818, 5.462], [3.209, 9.513, 6.334], [4.635, 4.39, 12.699], [0.683, 6.165, 14.394], [8.927, 0.803, 12.146], [0.797, 1.476, 10.932], [8.944, 1.112, 9.28], [2.65, 5.409, 5.537], [6.499, 6.269, 8.506], [6.126, 2.197, 10.044], [4.184, 0.282, 5.958], [2.167, 3.931, 6.078], [0.702, 5.607, 9.098], [8.343, 9.506, 7.975], [10.048, 2.59, 7.41], [6.974, 6.04, 10.044], [1.446, 9.549, 15.144], [9.527, 10.202, 8.872], [6.294, 4.673, 10.498], [0.786, 3.398, 5.374], [3.482, 4.942, 11.75], [10.242, 0.326, 11.489], [0.181, 7.314, 10.772], [3.907, 8.105, 9.964], [9.906, 6.449, 9.68], [2.064, 4.099, 7.712], [3.684, 9.593, 9.4], [10.09, 9.698, 10.299], [1.741, 9.798, 5.738], [7.142, 3.299, 10.694], [8.673, 8.107, 7.18], [3.147, 9.31, 7.936], [8.546, 5.938, 10.463], [5.712, 0.533, 13.567], [5.4, 9.444, 13.528], [3.262, 2.797, 5.673], [2.335, 5.307, 8.783], [6.227, 7.207, 10.926], [4.236, 9.439, 14.718], [0.353, 10.377, 14.29], [6.609, 8.433, 13.611], [0.245, 10.005, 6.272], [4.557, 2.826, 23.06], [8.361, 2.85, 19.333], [3.156, 9.832, 19.032], [2.115, 2.826, 23.12], [6.967, 2.8, 17.898], [3.264, 4.575, 22.695], [9.764, 8.075, 21.106], [9.537, 8.109, 18.992], [0.676, 6.324, 21.596], [9.805, 9.83, 23.056], [10.864, 7.98, 17.533], [5.64, 6.251, 19.402], [2.07, 4.333, 12.284], [8.146, 8.168, 17.269], [8.122, 4.479, 17.473], [9.804, 2.829, 23.058], [7.363, 2.827, 23.113], [3.263, 1.075, 22.694], [7.044, 1.077, 21.295], [8.375, 6.365, 19.089], [8.51, 4.576, 22.687], [4.23, 4.587, 18.933], [2.115, 9.823, 23.119], [0.678, 2.827, 21.59], [9.767, 1.083, 21.102], [9.559, 4.538, 19.03], [9.63, 1.103, 18.959], [5.672, 9.84, 19.469], [0.367, 4.542, 14.248], [1.566, 7.167, 13.466], [3.264, 8.074, 22.696], [4.324, 6.47, 14.866], [1.639, 6.324, 17.801], [5.926, 6.327, 21.586], [7.04, 4.577, 21.296], [8.511, 8.076, 22.688], [0.542, 1.534, 14.245], [4.216, 1.025, 19.051], [4.516, 1.077, 21.108], [5.602, 4.57, 17.356], [7.364, 6.328, 23.112], [4.557, 9.829, 23.066], [6.97, 9.846, 17.863], [4.515, 8.081, 21.109], [4.258, 8.087, 18.985], [8.513, 1.077, 22.686], [1.792, 1.076, 21.304], [0.679, 9.824, 21.589], [3.116, 6.427, 19.26], [6.866, 6.358, 17.731], [6.57, 10.146, 15.825], [5.926, 2.827, 21.587], [5.683, 8.07, 17.567], [5.662, 2.864, 19.444], [10.908, 2.921, 19.364], [1.79, 4.578, 21.309], [2.117, 6.324, 23.126], [4.56, 6.327, 23.062], [10.61, 4.674, 17.193], [7.365, 9.828, 23.114], [8.104, 1.136, 17.532], [10.901, 6.212, 19.452], [9.762, 4.583, 21.103], [4.513, 4.581, 21.106], [9.805, 6.326, 23.067], [7.276, 5.998, 15.6], [1.792, 8.071, 21.307], [9.017, 4.802, 15.654], [5.926, 9.828, 21.59], [3.01, 7.791, 15.155], [0.639, 9.955, 12.642], [7.042, 8.078, 21.297], [1.583, 9.824, 17.476], [10.897, 1.124, 17.398], [3.329, 0.866, 16.697], [1.715, 2.874, 17.326], [1.735, 8.232, 11.63], [5.452, 4.705, 14.758], [8.425, 9.814, 19.241], [5.552, 2.47, 15.314], [1.593, 6.352, 15.712], [9.659, 6.65, 14.667], [9.32, 10.046, 14.636], [10.896, 9.851, 19.437], [4.974, 0.769, 15.664], [8.2, 3.261, 14.983], [7.453, 3.04, 12.217], [2.995, 7.951, 17.161], [3.171, 2.692, 18.939], [7.728, 1.558, 13.714], [5.628, 1.095, 17.583], [1.708, 2.988, 13.672], [2.841, 4.727, 17.485], [8.125, 8.253, 15.055]]}, "notes_on_the_results": {"known_limit": "Where our DFT code holds a lanthanide's 4f shell in the core, it uses pslibrary's PAW files with an added f projector. That projector was set by agreement with VASP, so a repeat in VASP isn't wholly independent. "}, "run_times": ["melt and quench of 2 cells with the learned potential PET-MAD, 64 runs (166 atoms): 2,017 to 4,886 s each on 4 vCPUs (AMD EPYC, Intel Xeon).", "r²SCAN relaxation in our DFT code, 128 runs (166 atoms): 128 to 1,450 s each on 16 vCPUs (AMD EPYC, Intel Xeon).", "HSE06 single point in our DFT code, 4 runs (166 atoms): 413 to 630 s each on 16 vCPUs (AMD EPYC)."]}